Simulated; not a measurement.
{"formula": "PrCuS2", "space_group": "P2_1/c", "property": "orbital make-up of the electronic states", "method": {"name": "r²SCAN, with Löwdin's projections of the states", "program": "our DFT code", "known_error": "In our tests on 61 crystals, our DFT code and VASP agreed within 0.05 eV on a centre and 1 point on a share nine times in ten, but another choice of orbitals often changes a share by 10 to 60% of itself, and typically moves a centre by 0.1 eV, or by 0.3 for an early metal's d and 0.7 for a metal's p."}, "notes": ["Our DFT code projects the states on free atoms' orbitals, made orthogonal by Löwdin's method, and our own script averages over energy, so counts and shares are approximate.", "A shell's centre is the mean energy of the middle 80% of its filled states, over all its element's atoms, and its marks are the means around their 10% and 90% points. Its count includes its share of the bonds, so a formally empty shell has one too.", "Energies are from the valence-band top, and states are counted down to −12 eV, or −17 for Pr 5d and S 3p. A shell may have gaps between its marks, so its centre is a mean and needn't be a level. Weight in a distant band can pull a mark far out, and the centre too.", "The shares of the highest filled and the lowest empty state are means over any states that are degenerate with them. Those within 0.3 eV can differ, since a flatter band nearby can outweigh that state.", "The rest of the states lies in shells that aren't named, such as most elements' outer s, or in no orbital, as between the atoms. Most metals' empty p shells aren't projected on, so their neighbours' counts and shares take in part of that weight.", "The d shell of Pr is wide enough to take in part of the neighbours' states, so its weight in the filled states can be too high.", "The remaining notes are on the crystal's structure and ground state.", "Pr is calculated as trivalent, with its 4f electrons held in the core, so their moment and levels are left out. Its PAW file is pslibrary's, regenerated with an added f projector that was set by agreement with VASP.", "r²SCAN puts Cu's and Ag's filled d levels too high, so such a compound's gap is typically 0.6 to 1.1 eV too narrow, and can close."], "values": {"filled_shells": {"Pr 5d": {"electrons_per_atom": 1.9, "centre_eV": null, "lower_mark_eV": null, "upper_mark_eV": -1.2}, "Cu 3d": {"electrons_per_atom": 9.7, "centre_eV": -2.01, "lower_mark_eV": -3.8, "upper_mark_eV": -0.8}, "S 3p": {"electrons_per_atom": 4.8, "centre_eV": -3.19, "lower_mark_eV": -5.0, "upper_mark_eV": -0.9}}, "shares_within_0.3_eV_of_the_valence_band_top_percent": {"S 3p": 50, "Cu 3d": 43, "Pr 5d": 4, "the rest": 3}, "shares_within_0.3_eV_of_the_conduction_band_bottom_percent": {"Pr 5d": 59, "S 3p": 9, "Cu 3d": 6, "the rest": 26}, "shares_of_the_highest_filled_state_percent": {"S 3p": 60, "Cu 3d": 36, "Pr 5d": 2, "the rest": 2}, "shares_of_the_lowest_empty_state_percent": {"Pr 5d": 58, "S 3p": 6, "Cu 3d": 5, "the rest": 30}}, "structure": {"cell": {"a": 6.564, "b": 7.242, "c": 6.899, "beta": 97.8}, "sites": [["Pr", "4e", 0.1906, 0.052, 0.3013], ["Cu", "4e", 0.4243, 0.66, 0.4468], ["S", "4e", 0.0886, 0.7253, 0.4983], ["S", "4e", 0.4136, 0.1157, 0.725]], "relaxed_in": "r²SCAN", "starting_structure": "a measured one from the Crystallography Open Database"}, "ground_state": {"method": "r²SCAN", "program": "our DFT code", "energy_above_hull_meV_per_atom": 0, "magnetic_order_without_4f_moments": "none"}, "notes_on_the_results": {"notes": ["Part of Pr 5d lies far down, among the s bands, which pull its lower mark down to −11.5 eV, and can pull its centre too, which comes out at −3.92 eV, so neither is given as a value."]}, "run_times": {"this_property": ["Our DFT code, r²SCAN single point with density of states (16 atoms, 4×4×4 k-mesh, 576-point k-mesh for the density of states): 50 s on 16 vCPUs (AMD EPYC)."]}}